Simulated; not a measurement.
{"formula": "Ru7B3", "space_group": "P6_3mc", "property": "electric field gradients and quadrupole couplings", "method": {"name": "r²SCAN", "program": "dft", "known_error": "In our tests on 74 crystals, 83 quadrupole couplings of various elements lay typically 10% from the measured ones, and within 25% four times in five, though small ones can be far off."}, "notes": ["The gradients are for atoms at rest. Vzz is the tensor's principal value of largest size. A coupling is the size of eQVzz/h, for the isotope's tabulated quadrupole moment Q (Stone, IAEA, INDC(NDS)-0833, 2021). A site's number counts its element's sites in the structure's order."], "caution": "Some of these results are doubtful; see the notes after them.", "structure": {"cell": {"a": 7.461, "c": 4.702}, "sites": [["Ru", "2b", "1/3", "2/3", 0], ["Ru", "6c", 0.1215, 0.8785, 0.1711], ["Ru", "6c", 0.457, 0.543, 0.4979], ["B", "6c", 0.1897, 0.8103, 0.7604]], "relaxed_in": "r²SCAN", "starting_structure": "a measured one from the Crystallography Open Database"}, "values": {"sites": {"Ru1": {"Vzz_1e21_V_per_m2": -1.05, "asymmetry": 0.0, "isotope": "101Ru", "quadrupole_coupling_size_MHz": 11.7, "highest_NQR_line_MHz": 3.51}, "Ru2": {"Vzz_1e21_V_per_m2": 4.93, "asymmetry": 0.59, "isotope": "101Ru", "quadrupole_coupling_size_MHz": 54.8, "highest_NQR_line_MHz": 15.5}, "Ru3": {"Vzz_1e21_V_per_m2": 2.52, "asymmetry": 0.56, "isotope": "101Ru", "quadrupole_coupling_size_MHz": 28.0, "highest_NQR_line_MHz": 7.97}, "B": {"Vzz_1e21_V_per_m2": -0.54, "asymmetry": 0.17, "Vzz_axis": "at 34° to its shortest bond (to Ru)", "isotope": "11B", "quadrupole_coupling_size_MHz": 0.529, "highest_NQR_line_MHz": 0.266}}}, "ground_state": {"method": "r²SCAN", "program": "dft", "energy_above_hull_meV_per_atom": 72, "magnetic_order": "none"}, "notes_on_the_results": {"notes": ["By Löwdin's projections, B's p orbital along the axis of Vzz holds 0.89 electrons, and the two across it 0.84 each on average. These counts move charge from anions to cations, so they compare only between sites with like neighbours, and to about 0.03 electron. So small an imbalance says little about the gradient.", "At Ru1, Ru2 and Ru3, a coarser mesh of k-points may change the gradient by up to a quarter, or by 0.04 × 10²¹ V/m² where it is small."]}, "run_times": {"this_property": ["r²SCAN single point with electric field gradients, 2 runs (20 atoms): 9 s (539 k-points) and 21 s (1,134 k-points) on 16 vCPUs (AMD EPYC).", "r²SCAN single point (20 atoms, 539 k-points): 13 s on 16 vCPUs (AMD EPYC).", "Together these used 11 vCPU-minutes."]}}